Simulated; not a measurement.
{"formula": "Ti3Cu2Al", "space_group": "P4/mmm", "property": "magnetic moments under pressure", "method": {"name": "r²SCAN, from cells of slightly less and more volume with the shape and atoms relaxed, at 0 K", "program": "dft", "known_error": "In our tests of r²SCAN on three strongly magnetic metals, the net moment's fall with pressure was within 12% of the measured one in two of them, but three times too small in YFe₂, and in 29 crystals whose d ln m/d ln V was 1 or more, another meta-GGA found no magnetic order in half, and typically differed by a factor of two in the rest."}, "notes": ["The remaining notes are on the crystal's structure and ground state.", "r²SCAN can give a metal moments that are too large, or that the real one lacks, and can choose the wrong order."], "caution": "The crystal's structure or ground state is in some doubt; see the notes after the results.", "structure": {"cell": {"a": 2.791, "c": 11.452}, "sites": [["Ti", "1a", 0, 0, 0], ["Ti", "2g", 0, 0, 0.3207], ["Cu", "2h", 0.5, 0.5, 0.1603], ["Al", "1d", 0.5, 0.5, 0.5]], "relaxed_in": "r²SCAN", "starting_structure": "a calculated one from the Alexandria database"}, "values": {"log_moment_slope_with_log_volume": 0.99, "hydrostatic_bulk_modulus_GPa": 127}, "ground_state": {"method": "r²SCAN", "program": "dft", "energy_above_hull_meV_per_atom": 59, "magnetic_order": "ferrimagnetic", "kind_of_order_is_decided_in_this_method": false}, "notes_on_the_results": {"notes": ["With 2% less and more volume (steps of 0.02 in ln V), and the shape and atoms relaxed, in the same magnetic order, the pressure changes by +2.64 and −2.43 GPa, which is a bulk modulus of 127 GPa. Each 1% of volume changes a by 0.38% and c by 0.25%.", "The integral of the spin density's size, which is 0.45 μB per atom, changes by −1.96% when squeezed and by +1.99% when stretched, so d ln m/d ln V is 0.99. The net moment changes by −0.005 and +0.004 μB per formula unit.", "The remaining notes are on the crystal's structure and ground state.", "The magnetic order is undecided, since the lowest states are too close to rank with confidence."]}, "run_times": {"this_property": ["r²SCAN relaxation in a fixed cell, 7 runs (6 atoms, 972 k-points, spin-polarised): from 10 s (1 step) to 54 s (3 steps) on 16 vCPUs, summing to 4.2 min."]}}